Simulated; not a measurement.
{"material": "amorphous SiO₂/largely crystalline HfO₂ with an oxide layer of 75% Al and 25% Ge", "family": "dipole layers between amorphous silica and largely crystalline hafnia", "design": {"dopant": "Ge", "codopant": "Al", "share": 75}, "added_cations_1e14_per_cm2": {"Al": 5.44, "Ge": 1.81}, "method": "Learned potentials made this structure. NEP89 quenched the two films, and PET-MAD relaxed them, and then, with every mass set to 25 u, melted the middle of the stack at 5000 K, held it at 3200 K for 4.5 ps, cooled it to 1400 K in 9 ps and then to 100 K, and relaxed it. r²SCAN at 500 eV (PAW, Γ point, dipole correction) then relaxed it for up to 12 steps, towards 0.12 eV/Å. Atoms tagged 0 stayed where the potentials put them, and those tagged 2 moved as one body. The undoped stacks' and crystalline oxides' values were calculated beforehand in the DFT code, with the same PAW files. A threshold shift is the vacuum step of a blank, which is the same stack with a layer of HfO₂, less this stack's.", "check_against_measurements": "This method missed its check: for six elements, differences between mean shifts were 0.32 V off, where 0.25 was allowed and predicting no change gives 0.44. That supports a large change's direction, and not its size. The other quantities are unchecked. Measured with Al alone, in other stacks: +40 mV for each 10¹⁴/cm² (Suarez-Segovia et al., IEEE Electron Device Letters), and +0.12 V for 0.56 nm of its oxide (Zheng et al., IEEE Transactions on Electron Devices, 2022). No measured shift was compared for Ge.", "limits": "There is no silicon channel, gate metal or fixed charge, and the layer was put at the interface by hand. The potentials have no explicit long-range electrostatics. PET-MAD's energies favour large dipoles more than r²SCAN's do, so it probably exaggerates differences between layers. The slab's free faces can set its gap. The melt's height is fixed by an assumed volume for each oxide, which the added thickness mostly repeats.", "note": "This is one small glass. Its step scatters from glass to glass by 0.6 to 1.2 V, depending on the layer, so only the mean of many is a prediction. A state's shares are as the DFT code divides it among the atoms, and another division would give other shares.", "zero_of_the_shifts": "The blank only adds HfO₂ to HfO₂, which should shift nothing, yet its vacuum step lies 0.26 ± 0.05 V from that of the stack with no layer, for an unknown cause. So the zero of these shifts is unsure by about that much, and those from the blank were mostly more negative than the measured ones.", "threshold_shift_of_all_cells_V": {"mean": 0.224, "standard_error": 0.083, "cells": 125, "mean_from_the_stack_with_no_layer": 0.476}, "r2SCAN": {"vacuum_step_hafnia_less_silica_eV": -1.935, "slab_gap_eV": 3.277, "highest_filled_state_shares": {"Si": 0.02, "O": 0.95, "Hf": 0.0, "Al": 0.02, "Ge": 0.0}, "lowest_empty_state_shares": {"Si": 0.0, "O": 0.41, "Hf": 0.59, "Al": 0.0, "Ge": 0.0}, "threshold_shift_V": 0.775, "largest_force_left_eV_per_angstrom": 0.101, "dopants": {"Al": {"effective_coordination_number": 4.23, "oxygen_bond_angstrom": 1.806, "share_of_its_oxygens_on_Si": 0.25, "share_of_its_oxygens_on_Hf": 0.75}, "Ge": {"effective_coordination_number": 3.93, "oxygen_bond_angstrom": 1.785, "share_of_its_oxygens_on_Si": 0.25, "share_of_its_oxygens_on_Hf": 0.88}}, "Si_O_Si_bridges": 41, "oxygens_on_one_Si": 14, "O_O_bonds": 0}, "structure_from_the_learned_potentials": {"cell_angstrom": [10.5, 10.5, 29.0], "elements": "Si Si O O Si O Si O Si Si O O O O O O Si O O Si O O Si O O O O O Si O O O O Si O O Si Si O O Si O Si Si O O Si Si O O O O O O Si O O O O O O O Si O O Si O Si Si O O Si O O O O O O Hf O Hf O O O Hf O O O O O O O Hf O O Hf O O O Hf O Hf Hf Hf Hf O Hf O Hf Hf O Hf O O O O O Hf O O Hf Hf O O Hf Hf O O O O O O O O O Hf Hf O O O Hf O Hf Hf Al Al Al O O O O Al O O Al O O O Ge O O Ge O Al O", "tags": "010100001110000111011110010011111110011000011100010101100011100111101110222111122111211111221222111121221221211221212112212121111211122211211112111111111111111111111", "positions_angstrom": [[4.026, 0.804, 6.296], [7.987, 3.246, 13.027], [7.85, 9.579, 5.45], [8.088, 5.998, 10.158], [6.425, 9.243, 6.207], [7.815, 1.216, 8.664], [9.622, 6.257, 6.125], [5.628, 2.714, 8.943], [1.296, 9.531, 11.069], [2.556, 2.798, 11.057], [9.875, 5.519, 12.127], [0.784, 2.546, 5.605], [5.471, 4.987, 5.656], [0.204, 5.222, 5.425], [9.85, 6.064, 7.744], [3.885, 7.138, 11.164], [7.079, 2.369, 9.466], [1.349, 7.945, 11.254], [6.724, 6.075, 7.717], [7.066, 5.301, 9.101], [10.193, 4.449, 9.77], [3.604, 2.56, 12.309], [9.096, 4.904, 10.85], [9.876, 7.841, 5.778], [8.093, 5.905, 5.616], [2.435, 10.188, 12.05], [2.8, 4.302, 5.544], [1.184, 4.244, 7.618], [3.637, 10.143, 13.112], [5.058, 0.197, 12.511], [1.644, 6.139, 9.461], [2.32, 1.732, 9.797], [6.786, 2.161, 13.261], [4.643, 3.989, 9.242], [5.644, 5.119, 9.854], [3.598, 0.368, 7.829], [8.024, 10.09, 8.573], [2.249, 6.652, 10.929], [4.016, 8.56, 13.615], [4.524, 2.376, 6.14], [1.084, 0.961, 5.908], [5.212, 10.276, 5.823], [9.383, 9.387, 6.02], [8.744, 9.351, 11.582], [8.254, 3.635, 11.471], [1.173, 3.248, 11.738], [1.238, 4.073, 6.006], [2.177, 0.593, 8.618], [4.113, 4.438, 7.797], [5.825, 0.127, 15.226], [6.049, 7.687, 5.809], [2.127, 5.698, 12.191], [2.629, 0.649, 5.427], [10.274, 9.961, 11.462], [6.513, 0.888, 12.259], [6.734, 9.429, 7.81], [9.28, 9.691, 7.625], [1.032, 0.646, 7.496], [7.761, 3.798, 8.97], [3.384, 3.947, 10.218], [1.723, 9.815, 9.527], [10.432, 10.447, 5.326], [4.257, 4.004, 6.239], [6.693, 1.605, 10.84], [7.623, 4.653, 13.775], [10.256, 9.324, 15.216], [7.721, 10.324, 12.433], [0.467, 5.274, 8.638], [9.759, 1.638, 14.843], [8.181, 9.404, 10.033], [10.385, 0.203, 14.364], [6.55, 6.152, 6.123], [5.507, 9.839, 22.862], [7.973, 8.42, 21.519], [2.958, 9.963, 22.975], [8.903, 4.402, 17.92], [8.502, 1.407, 15.826], [0.192, 1.192, 20.909], [5.622, 8.664, 15.34], [10.48, 9.991, 23.018], [9.809, 1.416, 22.665], [9.33, 2.542, 13.559], [0.214, 8.254, 20.998], [3.95, 3.063, 19.252], [9.576, 4.754, 22.532], [1.239, 4.499, 17.108], [5.12, 3.354, 14.876], [6.565, 3.259, 19.28], [1.622, 1.304, 17.549], [0.165, 4.883, 20.842], [3.069, 6.62, 22.902], [7.997, 4.568, 21.348], [2.629, 3.094, 17.751], [0.572, 3.079, 22.811], [8.442, 6.446, 22.993], [6.729, 10.024, 21.292], [4.078, 10.477, 18.651], [9.554, 9.796, 18.335], [5.353, 5.192, 20.857], [9.09, 6.607, 13.829], [5.537, 1.364, 21.056], [2.807, 0.012, 16.463], [4.212, 8.303, 22.413], [1.902, 3.075, 21.286], [5.183, 8.831, 18.614], [2.725, 8.33, 20.999], [1.614, 10.026, 21.368], [7.844, 6.416, 15.687], [4.264, 1.116, 22.666], [0.132, 0.973, 18.845], [1.362, 6.586, 19.263], [9.634, 8.095, 22.57], [0.382, 6.506, 22.874], [5.437, 8.421, 20.671], [2.802, 4.868, 21.058], [6.589, 8.802, 17.159], [5.79, 1.807, 23.673], [6.128, 5.284, 15.037], [6.671, 10.35, 19.232], [8.66, 3.026, 23.374], [6.938, 6.395, 21.475], [0.141, 5.03, 18.745], [8.048, 0.936, 21.944], [1.161, 3.109, 19.28], [4.332, 5.004, 22.567], [5.429, 4.943, 18.83], [4.06, 8.947, 16.657], [10.469, 5.156, 14.388], [2.231, 4.054, 14.308], [3.488, 3.08, 22.736], [0.941, 9.466, 16.401], [7.01, 6.268, 19.074], [4.387, 6.937, 18.575], [5.56, 6.832, 22.849], [2.742, 1.212, 21.144], [1.695, 6.53, 21.304], [5.292, 1.566, 18.994], [10.423, 7.928, 14.453], [6.02, 4.359, 23.353], [3.8, 4.809, 17.407], [7.97, 10.498, 17.23], [8.829, 1.733, 18.399], [0.592, 8.211, 18.186], [6.849, 2.873, 22.434], [0.933, 4.629, 12.834], [0.884, 4.128, 15.423], [5.457, 1.799, 15.714], [8.788, 9.27, 15.884], [4.62, 5.322, 13.399], [6.474, 1.785, 17.236], [1.952, 7.24, 16.889], [8.031, 5.991, 17.504], [3.133, 0.276, 14.53], [0.364, 2.502, 15.605], [3.802, 3.705, 13.621], [3.929, 1.802, 16.71], [4.776, 6.689, 15.836], [8.678, 7.942, 12.363], [4.588, 6.994, 12.785], [1.374, 9.826, 19.295], [6.579, 4.626, 17.026], [3.492, 6.555, 17.075], [6.144, 7.255, 13.737], [7.715, 3.065, 17.903], [9.622, 6.794, 18.015]]}, "structure_after_r2SCAN": {"cell_angstrom": [10.5, 10.5, 29.0], "elements": "Si Si O O Si O Si O Si Si O O O O O O Si O O Si O O Si O O O O O Si O O O O Si O O Si Si O O Si O Si Si O O Si Si O O O O O O Si O O O O O O O Si O O Si O Si Si O O Si O O O O O O Hf O Hf O O O Hf O O O O O O O Hf O O Hf O O O Hf O Hf Hf Hf Hf O Hf O Hf Hf O Hf O O O O O Hf O O Hf Hf O O Hf Hf O O O O O O O O O Hf Hf O O O Hf O Hf Hf Al Al Al O O O O Al O O Al O O O Ge O O Ge O Al O", "tags": "010100001110000111011110010011111110011000011100010101100011100111101110222111122111211111221222111121221221211221212112212121111211122211211112111111111111111111111", "positions_angstrom": [[4.026, 0.804, 6.296], [8.027, 3.157, 12.939], [7.85, 9.579, 5.45], [8.088, 5.992, 10.133], [6.425, 9.243, 6.207], [7.815, 1.216, 8.664], [9.622, 6.257, 6.125], [5.628, 2.714, 8.943], [1.301, 9.521, 11.034], [2.55, 2.786, 11.011], [9.873, 5.504, 12.051], [0.784, 2.546, 5.605], [5.471, 4.987, 5.656], [0.204, 5.222, 5.425], [9.85, 6.064, 7.744], [3.877, 7.121, 11.032], [7.083, 2.373, 9.451], [1.326, 7.939, 11.217], [6.724, 6.075, 7.717], [7.063, 5.298, 9.083], [10.194, 4.414, 9.738], [3.595, 2.469, 12.238], [9.084, 4.877, 10.79], [9.876, 7.841, 5.778], [8.093, 5.905, 5.616], [2.44, 10.154, 12.028], [2.8, 4.302, 5.544], [1.184, 4.244, 7.618], [3.668, 10.076, 13.05], [5.078, 0.139, 12.434], [1.634, 6.137, 9.435], [2.289, 1.737, 9.77], [6.819, 2.087, 13.241], [4.65, 3.99, 9.234], [5.653, 5.11, 9.86], [3.598, 0.368, 7.829], [8.024, 10.09, 8.573], [2.242, 6.665, 10.876], [4.056, 8.485, 13.498], [4.524, 2.376, 6.14], [1.084, 0.961, 5.908], [5.212, 10.276, 5.823], [9.383, 9.387, 6.02], [8.77, 9.345, 11.533], [8.232, 3.606, 11.392], [1.181, 3.262, 11.69], [1.238, 4.073, 6.006], [2.177, 0.593, 8.618], [4.113, 4.438, 7.797], [5.928, 0.012, 15.09], [6.049, 7.687, 5.809], [2.137, 5.738, 12.163], [2.629, 0.649, 5.427], [10.282, 9.975, 11.391], [6.53, 0.832, 12.21], [6.734, 9.429, 7.81], [9.28, 9.691, 7.625], [1.032, 0.646, 7.496], [7.756, 3.8, 8.927], [3.391, 3.946, 10.21], [1.761, 9.799, 9.511], [10.432, 10.447, 5.326], [4.257, 4.004, 6.239], [6.693, 1.583, 10.818], [7.692, 4.538, 13.726], [10.352, 9.253, 15.022], [7.747, 10.291, 12.407], [0.467, 5.274, 8.638], [9.845, 1.536, 14.628], [8.167, 9.385, 10.016], [10.49, 0.115, 14.147], [6.55, 6.152, 6.123], [5.521, 9.786, 22.598], [7.987, 8.367, 21.255], [2.971, 9.91, 22.711], [8.907, 4.365, 17.681], [8.58, 1.281, 15.586], [0.205, 1.138, 20.651], [5.749, 8.537, 15.143], [10.494, 9.937, 22.754], [9.823, 1.363, 22.401], [9.397, 2.439, 13.353], [0.209, 8.183, 20.72], [3.971, 3.016, 19.039], [9.59, 4.7, 22.268], [1.264, 4.452, 16.922], [5.108, 3.289, 14.731], [6.578, 3.176, 19.043], [1.694, 1.258, 17.351], [0.183, 4.828, 20.592], [3.082, 6.567, 22.639], [8.011, 4.515, 21.084], [2.665, 3.046, 17.534], [0.586, 3.026, 22.548], [8.456, 6.392, 22.729], [6.742, 9.971, 21.028], [4.088, 10.369, 18.413], [9.575, 9.748, 18.113], [5.379, 5.114, 20.606], [9.128, 6.595, 13.745], [5.551, 1.311, 20.792], [2.908, -0.1, 16.409], [4.226, 8.249, 22.149], [1.916, 3.022, 21.022], [5.245, 8.739, 18.369], [2.739, 8.276, 20.735], [1.627, 9.973, 21.105], [7.802, 6.438, 15.509], [4.278, 1.063, 22.402], [0.157, 0.927, 18.589], [1.376, 6.52, 19.01], [9.648, 8.042, 22.306], [0.396, 6.452, 22.61], [5.452, 8.365, 20.426], [2.816, 4.814, 20.794], [6.69, 8.671, 16.972], [5.804, 1.753, 23.41], [6.13, 5.19, 14.839], [6.674, 10.311, 18.971], [8.673, 2.972, 23.11], [6.952, 6.341, 21.211], [0.143, 4.973, 18.514], [8.062, 0.882, 21.68], [1.182, 3.061, 19.043], [4.345, 4.95, 22.303], [5.429, 4.87, 18.589], [4.177, 8.822, 16.469], [10.463, 5.097, 14.295], [2.259, 4.031, 14.206], [3.502, 3.027, 22.472], [0.995, 9.442, 16.233], [7.02, 6.224, 18.87], [4.414, 6.855, 18.352], [5.574, 6.779, 22.586], [2.756, 1.158, 20.88], [1.709, 6.477, 21.041], [5.302, 1.508, 18.693], [10.559, 7.838, 14.305], [6.034, 4.306, 23.09], [3.818, 4.755, 17.164], [8.008, 10.421, 16.983], [8.866, 1.688, 18.16], [0.594, 8.151, 17.972], [6.863, 2.82, 22.17], [0.938, 4.648, 12.743], [0.889, 4.048, 15.269], [5.515, 1.707, 15.486], [8.864, 9.176, 15.653], [4.643, 5.236, 13.218], [6.555, 1.744, 16.983], [1.987, 7.222, 16.674], [8.028, 5.966, 17.303], [3.23, 0.218, 14.483], [0.406, 2.417, 15.432], [3.8, 3.652, 13.499], [4.057, 1.715, 16.616], [4.807, 6.618, 15.609], [8.715, 7.941, 12.314], [4.589, 6.924, 12.634], [1.404, 9.771, 19.04], [6.594, 4.584, 16.825], [3.518, 6.51, 16.839], [6.181, 7.152, 13.504], [7.745, 3.014, 17.686], [9.628, 6.742, 17.788]]}, "run_times": ["melt and quench of 2 cells with the learned potential PET-MAD, 64 runs (165 atoms): 2,256 to 6,742 s each on 4 vCPUs (AMD EPYC, Intel Xeon).", "r²SCAN relaxation, 128 runs (165 atoms): 96 to 715 s each on 16 vCPUs (AMD EPYC, Intel Xeon).", "HSE06 single point, 4 runs (165 atoms): 383 to 537 s each on 16 vCPUs (AMD EPYC)."]}